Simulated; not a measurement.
{"formula": "BaRuZnH6", "space_group": "P312", "property": "effective masses", "method": {"name": "r²SCAN without spin–orbit coupling or phonons, as the bare bands' conductivity masses, averaged over each edge's carriers at 300 K", "program": "The DFT code and BoltzTraP2 26.3.1"}, "notes": ["A carrier's mass is the harmonic mean over directions.", "The distance to the next band is the least at one k-point, among the states within 0.1 eV of the edge.", "Coordinates of k are in the reciprocal axes of the conventional cell.", "The remaining notes are on the crystal's structure and ground state.", "The gap in r²SCAN is typically 20 to 30% too narrow, by our tests."], "caution": "Some of these results are doubtful; see the notes after them.", "values": {"electron_mass_mₑ": 1.2, "electron_masses_by_direction_mₑ": {"in the ab plane": 1.5, "along c": 0.94}, "electron_density_of_states_mass_mₑ": 2.0, "effective_density_of_conduction_states_at_300_K_per_cm3": 7.1e+19, "conduction_bottom_at": "near k = (0.33, 0.33, 0.44)", "distance_to_the_next_conduction_band_eV": 2.92, "hole_mass_mₑ": 4.7, "hole_masses_by_direction_mₑ": {"in the ab plane": 11, "along c": 2.2}, "hole_density_of_states_mass_mₑ": 14, "effective_density_of_valence_states_at_300_K_per_cm3": 1.3e+21, "valence_top_at": "near k = (0, 0, 0.29)", "distance_to_the_next_valence_band_eV": 0.17}, "structure": {"cell": {"a": 4.747, "c": 5.374}, "sites": [["Ba", "1a", 0, 0, 0], ["Ru", "1d", "1/3", "2/3", 0.5], ["Zn", "1f", "2/3", "1/3", 0.5], ["H", "6l", 0.0293, 0.4072, 0.3081]], "relaxed_in": "r²SCAN", "starting_structure": "a calculated one from the Alexandria database"}, "ground_state": {"method": "r²SCAN", "program": "dft", "energy_above_hull_meV_per_atom": 50, "magnetic_order": "none"}, "notes_on_the_results": {"notes": ["The gap of these bands, 1.17 eV, is well under HSE06's with spin–orbit coupling, 1.98, but HSE06 can overstate the gaps of such compounds, so either may be the nearer."], "on_the_method": {"known_error": "We have no test on bands as narrow as its holes', whose masses depend strongly on the functional, and whose real carriers often hop as small polarons."}}, "run_times": {"this_property": ["r²SCAN single point with band energies, 3 runs (9 atoms, 5×5×5 k-mesh): from 8 s (bands at 2 k-points) to 17 s (bands at 160 k-points) on 4 vCPUs (Intel Xeon), summing to 42 s.", "r²SCAN single point with band energies, 3 runs (9 atoms, 5×5×5 k-mesh): from 9 s (bands at 279 k-points) to 15 s (bands at 320 k-points) on 16 vCPUs (Intel Xeon), summing to 37 s.", "BoltzTraP2, band interpolation and Boltzmann transport (9 atoms, 3 bands, 480 irreducible k-points): 9 s on 4 vCPUs (AMD EPYC).", "Together these used 13 vCPU-minutes."]}}